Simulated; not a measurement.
{"film": "amorphous In–Zn oxide (In:Zn = 2:1)", "defect": "a proton", "series": "Protons in whole cells of amorphous In–Ga–Zn oxides, from film to film", "method": "Plane-wave PAW DFT in our DFT code, at the one k-point (¼, ¼, ¼) and at the film's own fixed lattice. r²SCAN found the structures, with the middle of a smooth cutoff at 330 eV in the searches and then at 540 eV. HSE06, DD-PBE0 and HISS are single points at those structures, at 510 eV. DD-PBE0 has 1/ε∞ = 0.246 of exact exchange, by the film's calculated ε∞, and HISS is a double range-separated hybrid. An even number of electrons was relaxed without spin, and then tested for a lower magnetic state in r²SCAN, but not in the hybrids. \"HSE06, relaxed\" has each structure converged again in HSE06. The search alone was at the k-point (½, ½, ½). A site is named by the metals about its O in the perfect film. The proton was relaxed from three starts on every O, and from more on the lower ones, with no anneal of the film. The hydride was relaxed in holes throughout the cell, and again about the lowest. A minimum or a hop wasn't kept if its atoms that move over 0.5 Å are 20 or more, and form a chain across the cell, and so join their own images. A glass can relax for good when it's disturbed. So at low or limiting minima the defect was undone and the film relaxed, and any gain of over 0.05 eV was added back there, and at each minimum that is nearer to that film than to the first. That test can miss a gain, so a low site may still owe some of its depth to one. It can also find a gain that a form hadn't taken, which puts that form too high. At −1, H was also searched throughout the cell as a hydroxyl beside two electrons that metals trap, mostly by drawing two metals together as the O between them made way. That search was at (¼, ¼, ¼), and passed over any form whose undoing left the glass itself lower. Each such form has its own correction for images. It had no hops, so how fast it arises is unknown. Hops between those minima were then tried in rounds, the likeliest to carry the flow first, by nudged elastic bands or from guessed saddles, and each saddle was converged and relaxed down both sides. It gets the lesser of their gains, and lies no lower than either. A converged elastic band also joins its own ends, at its top, and a low one that failed to was run longer, with twice the images. A band can step over a narrow saddle or a gain, or pass through a minimum or a hop that spans the cell, and so may join its ends too low. The search paired only minima whose O lie within 3.5 Å in the perfect film, and tried at most two hops between two O. But the film can shift two O together, so a last stage also allowed pairs whose O lie further apart, and any hop that was guessed to be low. It tried those that were likely to lower the way across, in up to six rounds. The long-range barrier is the top of the lowest way that was found from a site to its own periodic image, over the cell's lowest site, without the zero-point energy. The diffusivity D is that of one defect in equilibrium on the whole periodic network, as the mean of three axes. The search aims at the lowest way in any direction, so D is often that of one channel, which repeats from cell to cell. Rates are from harmonic transition-state theory with quantum modes and no thermal expansion, times Skodje and Truhlar's tunnelling factor for a parabolic barrier. A prefactor is one saddle's rate divided by exp(−barrier/kT), so it includes the zero-point energy, which the barrier leaves out. Every method's rate has r²SCAN's prefactor, in which any other mode within 15 cm⁻¹ of zero counts as 15. The modes are the whole cell's, at the search's settings. A site's share of the time includes its vibrations' free energy, and a rate from the lowest site counts only for that site's share. Only the sites and saddles that matter most were converged at 540 eV, and have their own hybrids and modes. The rest keep the search's energies, moved as those moved on average, though a hybrid can reorder them by a few tenths of an eV. A linear fit of ours, of the hybrids' energies to interatomic distances, then picked any further minima of charge +1 that a hybrid might put under the lowest, and up to three of those were converged too. One was passed over if it lay in another relaxed film, or if its own or a neighbour's undoing showed a gain in r²SCAN, or by that fit one of over half its depth in a hybrid. No value is the fit's. It also picked saddles to converge, where their assumed heights made a hybrid's way across seem too low or too high. A step's free energy is never taken as lower than that of either end. Where unconverged minima more than halved D in that way, the weightiest were converged too. A missed hop would make D too low, and a missed deeper site too high. A real film also has rarer and deeper sites than one cell, and other defects that trap, so fewer defects should move more slowly there. A formation energy has the Fermi level at the same method's conduction edge, with the atoms at rest, counts O from ½O₂ and H from ½H₂, and has Kumagai and Oba's correction for a charge's images, as the mean over the cell's converged structures at that charge. The level is the Fermi level at which the lowest forms that were found at the two charges tie, wherever they lie in the cell. It's counted from that edge, so one in the gap is negative. D at the edge is for the Fermi level at the conduction edge, if the proton freely becomes the cell's lowest hydride or, where that was searched, its lowest hydroxyl beside two trapped electrons, which are assumed not to move. It counts H's own three modes in each. A hydride can in fact hop, which may raise it by several decades where the (+1/−1) level is in the gap, while a lower form at −1 would lower it. In, Ga and Zn count as bonded to O within 2.65, 2.35 and 2.5 Å, and to H within 2.45, 2.2 and 2.25. A bond to O is broken or made if it passes that by 0.15 Å on both sides.", "film's_making": "The film is modelled by 8 cubic, periodic and stoichiometric cells of 168 atoms, with no surface and no hydrogen of their own. A learned potential cooled each from a melt, at 30 K/ps from 1,900 to 700 K, at no pressure. Most compositions were cooled more slowly, but those like this one then tend to crystallise. r²SCAN relaxed the cells to zero pressure, though a cube keeps a shear stress of about 1 GPa, and aged them: it put a vacancy (neutral, and +2) or a proton at each O, or a hydride beside each metal atom, relaxed, undid that and relaxed again, and kept any form that was over 0.04 eV lower with no O–O or metal–metal bond. A wider search can still find lower ones. A sputtered or ALD film isn't made so, and its structure may differ.", "known_errors": "In six cells of different compositions, r²SCAN's search went on with more starts at every O and about 70% more hops, but within its limits on which minima it pairs. That moved the barrier by at most 0.04 eV (3%), and D at 300 °C by at most 0.4 of a decade. An anneal by a learned potential, of 32 ps at up to 900 K, then led to a deeper site in two, by 0.12 and 0.18 eV (9 and 15% of the barrier, and about a decade in D), or in all six, by up to 0.5, if changes that span the cell count. In 14 cells the lowest site and the two weightiest saddles were converged again in a cell eight times as large, in r²SCAN at the lower cutoff and with no new search. The heights of 27 saddles moved by 0.12 eV (root mean square; 9% of the mean barrier), and by up to 0.3, while 1 didn't converge. None of those cells was of lowered density. Some of a site's depth in a hybrid may be a gain of the film's that r²SCAN lacks. The remaining tests were of single hops in such films. At the full cutoff and with opposite finite differences, 12 hops' r²SCAN prefactors moved by 0.08 of a decade (root mean square; 20%), but the harmonic approximation itself wasn't tested. At the same structures, 31 r²SCAN barriers differed in VASP by 0.05 eV (root mean square; 6%). Against the RPA at the same structures, 36 barriers of defects with H were on average 12% lower in r²SCAN, and 7 to 8% in HSE06 and DD-PBE0, while HISS's scattered by 12%. For 24 of bare vacancies, the root mean square difference was 5% in HSE06 and DD-PBE0, 10% in r²SCAN and 14% in HISS.", "lab_check": "For H⁺ in crystalline In₂O₃, HSE06's diffusivity at 450 °C was 6 times the measured one, within our bar of 30 times, but its activation energy was 44% (0.21 eV) too high, which misses our bar of 25%. In amorphous InGaZnO₄, HSE06's diffusivity (a geometric mean of eight cells) was off from four measured ones by a factor of 12 (from the logarithms' root mean square), within the bar of 30, being about 12 times too low at 100 °C and 19 times too high at 400. Its activation energy was 54% (0.44 eV) over the slope through those four, which misses the bar of 25%, and the other methods' were 46 to 68% over. The search was widened after the first comparison, in which HSE06 had a factor of 14 and 61%. The four are from one study, by way of a later paper's figure, of films rich in H whose ratio we took to be 1:1:1, and don't lie on one line: deuterium's slope up to 200 °C is 0.89 eV, and H's from 300 °C is 1.29. In crystalline ZnO, where we set no bar as measured slopes disagree, HSE06's diffusivity at 300 °C was about 85 times two measured ones, which traps may lower. Models of films' anneals and transistors' drift that were built on like calculations have missed their tests against measurements.", "cell": {"name": "cell 4", "atoms": "In48 Zn24 O96", "side_Å": 13.02, "film's_density_g/cm³": 6.48, "defects_per_cm³": "5e+20"}, "search": "432 relaxations and 369 tried hops (9 of them in the last stage) gave 339 minima and 328 saddles that were kept. Of those, 7 sites and 14 tops were converged at 540 eV and kept, which in r²SCAN at 300 °C have 99% of the defect's time and 90% of the resistance. The main ones are given.", "lowest_sites": [{"site": "O 124 (In2Zn)", "hydrogen": [{"nearest_O_Å": 1.004, "next_O_Å": 1.58, "between_those_O_Å": 2.57, "nearest_O's_metals": "Zn at 1.96 Å (4 O), In at 2.07 Å (5 O)", "Bader_charge_e": 0.61}], "film's_change": {"furthest_move": "In by 1.11 Å", "move_over_0.5_Å": "1 In", "bonds_broken": "1 In–O and 1 Zn–O", "bonds_made": "3 In–O"}, "over_the_lowest_eV": {"r²SCAN": 0.0, "HSE06": 0.0, "DD-PBE0": 0.0, "HISS": 0.0, "HSE06, relaxed": 0.0}, "share_of_the_defect's_time_in_r²SCAN": {"100 °C": "98%", "400 °C": "74%"}}, {"site": "O 124 (In2Zn)", "hydrogen": [{"nearest_O_Å": 0.975, "next_O_Å": 1.94, "between_those_O_Å": 2.9, "nearest_O's_metals": "Zn at 1.98 Å (4 O), In at 2.12 Å (5 O)", "Bader_charge_e": 0.57}], "film's_change": {"furthest_move": "In by 1.16 Å", "move_over_0.5_Å": "1 In", "bonds_broken": "1 In–O", "bonds_made": "2 In–O"}, "over_the_lowest_eV": {"r²SCAN": 0.18, "HSE06": 0.2, "DD-PBE0": 0.2, "HISS": 0.22, "HSE06, relaxed": 0.2}, "share_of_the_defect's_time_in_r²SCAN": {"100 °C": "1%", "400 °C": "6%"}}, {"site": "O 78 (In3)", "hydrogen": [{"nearest_O_Å": 0.968, "next_O_Å": 2.34, "between_those_O_Å": 2.73, "nearest_O's_metals": "In at 2.21 Å (5 O), In at 2.26 Å (6 O), In at 2.46 Å (5 O)", "Bader_charge_e": 0.58}], "film's_change": {"furthest_move": "O by 0.24 Å"}, "over_the_lowest_eV": {"r²SCAN": 0.21, "HSE06": 0.13, "DD-PBE0": 0.13, "HISS": 0.0, "HSE06, relaxed": 0.13}, "share_of_the_defect's_time_in_r²SCAN": {"100 °C": "0%", "400 °C": "6%"}}], "lowest_way_across_in_r²SCAN": {"steps": 18, "sites": "O 128 (InZn3), O 155 (In3), O 95 (In3), O 100 (In2Zn2), O 88 (In3Zn), O 116 (In2Zn), O 85 (In2Zn), O 84 (In3Zn), O 78 (In3), O 128 (InZn3)"}, "limiting_steps": [{"step": "the proton moves to another O", "top": "a saddle", "sites": ["In3", "InZn3"], "H_moves_Å": 3.59, "film's_change": {"furthest_move": "O by 0.57 Å", "move_over_0.5_Å": "1 O", "bonds_made": "1 Zn–O"}, "hydrogen": [{"nearest_O_Å": 1.212, "next_O_Å": 1.22, "between_those_O_Å": 2.4, "nearest_O's_metals": "Zn at 1.98 Å (4 O), Zn at 2.07 Å (4 O), Zn at 2.27 Å (5 O), In at 2.38 Å (6 O)", "Bader_charge_e": 0.57}], "atoms_within_3.5_Å_of_the_moving_H_xyz": "H 0.00 0.00 0.00; O -0.04 -0.95 -0.76; O -0.05 0.69 1.01; In -1.70 -0.81 0.95; Zn 1.19 -1.74 0.70; In 1.22 1.86 -0.31; O -0.74 2.19 -1.11; Zn 0.97 -0.46 -2.39; O 2.45 0.37 -1.25; O -0.33 -2.30 1.72; In -1.51 2.52 0.81; O -2.92 0.89 0.97; O 2.69 -0.73 1.60; Zn -1.53 -2.20 -1.93; O -2.47 -2.42 -0.08", "imaginary_wavenumber_cm⁻¹": 916, "over_the_lowest_site_eV": {"r²SCAN": 1.32, "HSE06": 1.21, "DD-PBE0": 1.23, "HISS": 1.15, "HSE06, relaxed": 1.21}, "prefactor_from_r²SCAN's_lowest_site_THz": {"100 °C": 66.0, "200 °C": 32.0, "300 °C": 21.0, "400 °C": 16.0}, "share_of_the_network's_resistance_in_r²SCAN": {"100 °C": "81%", "400 °C": "42%"}, "sets_the_barrier_in": ["r²SCAN", "HSE06", "DD-PBE0", "HSE06, relaxed"]}, {"step": "the proton turns on its O", "top": "a saddle", "sites": ["In2Zn"], "H_moves_Å": 2.1, "film's_change": {"furthest_move": "O by 0.65 Å", "move_over_0.5_Å": "1 O", "bonds_made": "1 In–O"}, "hydrogen": [{"nearest_O_Å": 0.966, "next_O_Å": 2.78, "between_those_O_Å": 3.21, "nearest_O's_metals": "In at 2.14 Å (5 O), In at 2.17 Å (5 O)", "Bader_charge_e": 0.54}], "atoms_within_3.5_Å_of_the_moving_H_xyz": "H 0.00 0.00 0.00; O -0.63 0.61 0.40; Zn 0.58 -2.27 -0.47; In -2.31 0.72 -0.92; In 0.40 2.51 0.64; O -1.25 -2.48 -0.16; O 2.26 -1.75 0.25; In 2.79 0.12 1.02; O 1.46 -0.35 2.57; Zn -2.08 -1.70 1.37; O 0.92 2.58 -1.40; O -1.50 -0.62 -2.62; O 1.22 -2.15 -2.32; O -3.34 -0.61 0.21; O 2.49 2.22 0.99", "imaginary_wavenumber_cm⁻¹": 103, "over_the_lowest_site_eV": {"r²SCAN": 1.18, "HSE06": 1.17, "DD-PBE0": 1.17, "HISS": 1.12, "HSE06, relaxed": 1.16}, "prefactor_from_r²SCAN's_lowest_site_THz": {"100 °C": 4.6, "200 °C": 5.3, "300 °C": 5.9, "400 °C": 6.4}, "share_of_the_network's_resistance_in_r²SCAN": {"100 °C": "13%", "400 °C": "12%"}}, {"step": "the proton moves to another O, with its O–H bond whole at the top", "top": "a saddle", "sites": ["In2Zn", "InZn3"], "H_moves_Å": 2.97, "film's_change": {"furthest_move": "Zn by 0.79 Å", "move_over_0.5_Å": "1 Zn and 2 O", "bonds_broken": "1 In–O", "bonds_made": "2 Zn–O"}, "hydrogen": [{"nearest_O_Å": 0.967, "next_O_Å": 2.44, "between_those_O_Å": 2.68, "nearest_O's_metals": "Zn at 2.09 Å (4 O), Zn at 2.12 Å (4 O), In at 2.21 Å (6 O)", "Bader_charge_e": 0.53}], "atoms_within_3.5_Å_of_the_moving_H_xyz": "H 0.00 0.00 0.00; O -0.95 0.03 -0.17; Zn -0.31 1.21 -1.81; Zn 1.75 -1.18 -0.95; In -1.28 -0.98 1.76; O -0.24 0.85 2.28; O 2.59 -0.03 0.41; O 1.07 -0.12 -2.39; O 0.49 2.51 -0.59; Zn -2.44 -0.92 -1.29; O 0.77 -1.70 2.35; O -1.03 -2.24 -1.83; In 2.49 2.00 -0.23; In 1.87 0.36 2.64; In -0.07 2.92 1.47; O 1.80 -2.93 -0.21", "imaginary_wavenumber_cm⁻¹": 281, "over_the_lowest_site_eV": {"r²SCAN": 1.54, "HSE06": 1.61, "DD-PBE0": 1.61, "HISS": 1.69, "HSE06, relaxed": 1.62}, "prefactor_from_r²SCAN's_lowest_site_THz": {"100 °C": 110.0, "200 °C": 110.0, "300 °C": 110.0, "400 °C": 110.0}, "share_of_the_network's_resistance_in_r²SCAN": {"100 °C": "0%", "400 °C": "7%"}}, {"step": "the proton moves to another O", "top": "a saddle", "sites": ["In2Zn", "In2Zn"], "H_moves_Å": 1.5, "film's_change": {"furthest_move": "Zn by 0.60 Å", "move_over_0.5_Å": "1 Zn", "bonds_broken": "1 Zn–O", "bonds_made": "2 Zn–O"}, "hydrogen": [{"nearest_O_Å": 1.174, "next_O_Å": 1.32, "between_those_O_Å": 2.41, "nearest_O's_metals": "Zn at 2.14 Å (4 O), In at 2.16 Å (5 O), In at 2.24 Å (5 O)", "Bader_charge_e": 0.59}], "atoms_within_3.5_Å_of_the_moving_H_xyz": "H 0.00 0.00 0.00; O -0.53 -0.72 0.76; O 0.51 1.17 -0.32; In -0.02 1.18 1.84; In -2.60 -0.61 0.15; Zn 2.52 1.15 0.04; In -1.18 2.45 -0.83; Zn 0.03 -2.78 0.64; O -2.58 0.79 -1.37; O 1.30 -0.47 -2.75; O 2.07 0.98 2.12; O -1.70 2.30 1.27; O -1.96 -1.94 -1.61; O 3.11 -0.85 0.12; In -0.04 -2.04 -2.66; In 2.36 -1.14 2.12", "imaginary_wavenumber_cm⁻¹": 956, "over_the_lowest_site_eV": {"r²SCAN": 1.2, "HSE06": 1.18, "DD-PBE0": 1.19, "HISS": 1.21}, "prefactor_from_r²SCAN's_lowest_site_THz": {"100 °C": 540.0, "200 °C": 290.0, "300 °C": 200.0, "400 °C": 150.0}, "share_of_the_network's_resistance_in_r²SCAN": {"100 °C": "0%", "400 °C": "1%"}, "sets_the_barrier_in": ["HISS"], "notes": ["Converging it again in HSE06 moved an atom by 0.6 Å, to another structure, so that has no value."]}], "long-range_barrier_eV": {"r²SCAN": 1.32, "HSE06": 1.21, "DD-PBE0": 1.23, "HISS": 1.21, "HSE06, relaxed": 1.21}, "its_range_across_methods": {"eV": 0.11, "percent_of_their_mean": 9}, "that_barrier_plus_the_lowest_site's_formation_energy_eV": {"r²SCAN": -0.5, "HSE06": -0.44, "DD-PBE0": -0.15, "HISS": -0.09, "HSE06, relaxed": -0.39}, "level_(+1/−1)_between_the_lowest_forms,_with_H⁻_alone_at_−1,_from_the_conduction_edge_eV": {"r²SCAN": 1.29, "HSE06": 1.17, "DD-PBE0": 0.88, "HISS": 0.77, "HSE06, relaxed": 1.12}, "that_level_with_the_lower_of_H⁻_and_a_hydroxyl_beside_two_trapped_electrons_eV": {"r²SCAN": 1.14, "HSE06": 0.94, "DD-PBE0": 0.66, "HISS": 0.61, "HSE06, relaxed": 0.89}, "methods_agree_on_that_one's_sign": true, "note_on_it": "In r²SCAN it rests on a shallow trap, whose electrons the band may take in a larger cell.", "diffusivity": {"100 °C": {"log10_of_D_in_cm²/s": {"r²SCAN": -18.4, "HSE06": -17.5, "DD-PBE0": -17.6, "HISS": -17.5, "HSE06, relaxed": -17.4}, "range_in_decades": 1.0, "log10_of_D_at_the_edge": "the same", "proton's_over_deuteron's_in_r²SCAN": 3.6}, "200 °C": {"log10_of_D_in_cm²/s": {"r²SCAN": -14.9, "HSE06": -14.2, "DD-PBE0": -14.3, "HISS": -14.3, "HSE06, relaxed": -14.2}, "range_in_decades": 0.8, "log10_of_D_at_the_edge": "the same", "proton's_over_deuteron's_in_r²SCAN": 2.5}, "300 °C": {"log10_of_D_in_cm²/s": {"r²SCAN": -12.6, "HSE06": -12.1, "DD-PBE0": -12.2, "HISS": -12.3, "HSE06, relaxed": -12.0}, "range_in_decades": 0.6, "log10_of_D_at_the_edge": "the same", "proton's_over_deuteron's_in_r²SCAN": 2.0}, "400 °C": {"log10_of_D_in_cm²/s": {"r²SCAN": -11.0, "HSE06": -10.7, "DD-PBE0": -10.7, "HISS": -10.9, "HSE06, relaxed": -10.6}, "range_in_decades": 0.4, "log10_of_D_at_the_edge": "the same", "proton's_over_deuteron's_in_r²SCAN": 1.7}}, "Arrhenius_fit_of_D": {"activation_energy_eV": {"r²SCAN": 1.22, "HSE06": 1.13, "DD-PBE0": 1.14, "HISS": 1.1, "HSE06, relaxed": 1.14}, "log10_of_D0_in_cm²/s": {"r²SCAN": -1.8, "HSE06": -2.2, "DD-PBE0": -2.2, "HISS": -2.7, "HSE06, relaxed": -2.1}}, "notes": ["The defect was undone at 83 minima of charge +1, and the film gained under 0.05 eV at each.", "At 1 of the converged sites and tops the run in relaxed HSE06 failed or moved away, so the HSE06 single point stands in, plus the others' mean change on relaxing."], "run_times": ["rough r²SCAN relaxations of a search, in our DFT code, 8 runs (168 atoms): 27 to 81 s each on 8 vCPUs (AMD EPYC, Intel Xeon).", "rough r²SCAN searches for saddles, from guesses or nudged elastic bands, with their descents, in our DFT code, 120 runs (169 atoms): 23 to 130 s each on one H200.", "rough r²SCAN relaxations of a search, in our DFT code, 81 runs (168 atoms): 7 to 20 s each on one H200.", "rough r²SCAN nudged elastic bands with twice the images, and their saddles and descents, in our DFT code (169 atoms): 40 s on one H200.", "rough r²SCAN searches for saddles, from guesses or nudged elastic bands, with their descents, in our DFT code, 9 runs (169 atoms): 132 to 372 s each on 8 vCPUs (AMD EPYC, Intel Xeon).", "r²SCAN relaxation and single point, in our DFT code, 7 runs (169 atoms): 12 to 17 s each on one H200.", "single points in HSE06, DD-PBE0, HISS, with the search for lower states, in our DFT code, 18 runs (169 atoms): 36 to 75 s each on one H200.", "HSE06 relaxation and single point, in our DFT code, 7 runs (169 atoms): 19 to 34 s each on one H200.", "the whole cell's rough r²SCAN force constants, by finite differences, in our DFT code, 18 runs (169 atoms): 121 to 161 s each on one H200.", "r²SCAN saddle search and single point, in our DFT code, 11 runs (169 atoms): 13 to 23 s each on one H200.", "HSE06 saddle search and single point, in our DFT code, 11 runs (169 atoms): 27 to 51 s each on one H200.", "the molecule H₂ in each method, in our DFT code (2 atoms): 141 s on 8 vCPUs (AMD EPYC).", "r²SCAN saddle search and single point, in our DFT code, 3 runs (169 atoms): 201 to 792 s each on 8 vCPUs (AMD EPYC, Intel Xeon).", "single points in HSE06, DD-PBE0, HISS, with the search for lower states, in our DFT code, 3 runs (169 atoms): 38 to 47 s each on one H100.", "HSE06 saddle search and single point, in our DFT code, 3 runs (169 atoms): 34 to 49 s each on one H100.", "the whole cell's rough r²SCAN force constants, by finite differences, in our DFT code, 3 runs (169 atoms): 138 to 187 s each on one H100."]}